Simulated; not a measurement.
{"material": "amorphous Al₆₀Hf₂₆Ti₁₄ oxide", "family": "amorphous high-κ oxides", "design": {"base": "Al", "second": "Ti", "second_percent": 14, "third": "Hf", "third_percent": 26, "fourth": null, "fourth_percent": 0, "nitrogen": 0}, "nominal_atomic_percent": {"Al": 22.22, "Hf": 9.63, "O": 62.96, "Ti": 5.19}, "method": "The learned potential PET-MAD-S 1.6 cooled 6 melts of about 99 atoms (starting temperature 3900 to 4300 K) at 85 to 94 K/ps, with its pressure corrected to DFT's, to 45% of their starting temperature, and then to 300 K in a few ps. r²SCAN+rVV10 then relaxed each glass's atoms and volume at 0 K. Springs kept the hot anions from pairing. So fast a quench leaves more disorder than a real glass has, and the composition may really crystallise or unmix. VASP then calculated the cells in r²SCAN+rVV10 at one k-point, without spin. A cell counts as relaxed if no force is over 0.15 eV/Å. A learned potential proposes how the ions follow a strain or a field, and directions in which it slides are pinned. That can leave one cell's modulus a fifth too high. The moduli are Voigt's averages, an upper bound. Neighbours are counted within 1.32 times the cation's usual distance to its three nearest anions, and their means are over the cations. The mean bond length averages each kind of bond's median. The formation energy is from the elements' crystals and molecules, whose runs had their own cutoff and k-meshes, with no correction. The electrons' responses are plain r²SCAN's. The spectrum is of independent electrons on a finer mesh, with the empty bands raised by HSE06's shift. Tauc's line is fitted where α is 30,000 to 200,000 per cm, and no gap is given where it ends well below the cells' lowest transitions. The index is at 633 nm, from ε∞ in a finite field, with that spectrum's dispersion.", "check_against_measurements": {"summary": "Against measurements on dense films and bulk glasses of oxides and oxynitrides, this method's mean error, and its root-mean-square error in a change, were: density 1% low and 5% (45 cases); Young's modulus 18% low and 21% (29 cases); index 1% high and 3% (34 cases); dielectric constant κ 3% low and 37% (76 cases); Tauc gap 13% low and 23% (31 cases, and 1 with no value). Over amorphous materials of all sorts, they were 1% high and 2% for 50 bond lengths, and 1% high and 13% for 53 coordination numbers. No formation energy or thermal conductivity was compared.", "properties": {"density": {"bar": "met", "least_change_taken_as_resolved": "12%"}, "Young's modulus": {"bar": "missed, with an error in a change of 21% (23% among films), against a bar of 11% and 64% for predicting no change", "least_change_taken_as_resolved": "26%"}, "refractive index": {"bar": "missed, with an error in a change of 4.1% among films, against a bar of 3.5% and 19% for predicting no change", "least_change_taken_as_resolved": "7%"}, "dielectric constant κ": {"bar": "missed, with an error in a change of 37% (45% among films), against a bar of 15% and 90% for predicting no change", "least_change_taken_as_resolved": "57%"}, "Tauc gap": {"bar": "missed, with an error in a change of 23%, against a bar of 9% and 39% for predicting no change", "least_change_taken_as_resolved": "26%"}, "mean bond length": {"bar": "missed, with an error in a change of 2.7% among films, against a bar of 2% and 22% for predicting no change", "least_change_taken_as_resolved": "4%"}, "mean coordination number": {"bar": "missed, with an error in a change of 13% (15% among films), against a bar of 10% and 69% for predicting no change", "least_change_taken_as_resolved": "17%"}}}, "density_g_per_cm3": {"mean": 5.297, "standard_error": 0.049, "cells": 6}, "youngs_modulus_gpa": {"mean": 149.652, "standard_error": 6.147, "cells": 6}, "refractive_index": {"mean": 1.915, "standard_error": 0.01, "cells": 4}, "static_dielectric_constant": {"mean": 13.376, "standard_error": 0.401, "cells": 4}, "tauc_gap_ev": {"mean": 4.464, "standard_error": 0.104, "cells": 4}, "mean_coordination": {"mean": 5.232, "standard_error": 0.04, "cells": 6}, "mean_bond_length_angstrom": {"mean": 1.926, "standard_error": 0.006, "cells": 6}, "formation_energy_ev_per_atom": {"mean": -3.376, "standard_error": 0.006, "cells": 6}, "reuss_lower_bound_on_youngs_modulus_gpa": 124.797, "neighbours": {"Al": {"O": {"number": 4.659, "median_distance_angstrom": 1.813}}, "Hf": {"O": {"number": 6.439, "median_distance_angstrom": 2.114}}, "O": {"Al": {"number": 1.644, "median_distance_angstrom": 1.813}, "Hf": {"number": 0.981, "median_distance_angstrom": 2.114}, "Ti": {"number": 0.452, "median_distance_angstrom": 1.928}}, "Ti": {"O": {"number": 5.452, "median_distance_angstrom": 1.928}}}, "spectrum": {"note": "Near and below the gap it includes the defect states that so fast a quench leaves.", "photon_energy_ev": [3.5, 4.0, 4.5, 5.0, 5.5, 6.0, 6.5, 7.0, 7.5], "epsilon_2": [0.0, 0.0, 0.009, 0.18, 0.645, 1.24, 1.522, 1.779, 2.352]}, "notes_on_the_results": {"remarks": ["HSE06's highest filled and lowest empty levels at Γ, which may be a defect's, lie 4.64, 4.55, 4.44, 4.65 eV apart in the cells. It puts the six levels on each side of the gap 1.31 eV further apart, on average, than r²SCAN does.", "Tauc's line is fitted to the cells' mean r²SCAN spectrum of independent electrons, raised by that much, where α is 30,000 to 200,000 cm⁻¹. α first reaches 10,000 cm⁻¹ at 4.85 eV and 100,000 cm⁻¹ at 5.65 eV.", "The cells' own indices are 1.915, 1.887, 1.923, 1.934, and those cells' mean density is 5.306 g/cm³."]}, "run_times": ["melt and quench on the learned potential PET-MAD-S 1.6 (with VASP's single points, to correct its pressure), 6 runs (97 to 100 atoms): 3,604 to 5,855 s each on 4 vCPUs (AMD EPYC, Intel Xeon).", "r²SCAN+rVV10 relaxation in VASP, 6 runs (97 to 100 atoms): 170 to 508 s each on 16 vCPUs (AMD EPYC, Intel Xeon).", "r²SCAN response to a field in VASP, 4 runs (97 to 100 atoms): 574 to 1,824 s each on 16 vCPUs (AMD EPYC).", "r²SCAN+rVV10 force constants in VASP, 4 runs (97 to 100 atoms): 441 to 916 s each on 16 vCPUs (AMD EPYC).", "r²SCAN+rVV10 elastic constants in VASP, 6 runs (97 to 100 atoms): 634 to 1,099 s each on 16 vCPUs (AMD EPYC).", "HSE06 levels in VASP, 4 runs (97 to 100 atoms): 138 to 245 s each on 16 vCPUs (AMD EPYC, Intel Xeon).", "r²SCAN optical spectrum in VASP, 4 runs (97 to 100 atoms): 327 to 1,031 s each on 16 vCPUs (AMD EPYC)."]}